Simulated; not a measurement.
{"formula": "Sr2LaInN", "space_group": "P4/mmm", "property": "relaxed structure and formation energy", "method": {"name": "r²SCAN+rVV10", "program": "dft"}, "notes": ["A learned potential took the relaxation's first steps, and DFT finished it. No distortion of lower symmetry was looked for, except any that an order of spins or orbitals brings, so the crystal may be unstable against one.", "The hull is built from a list of measured and predicted phases of these elements, in the same method. Most of those were relaxed by a learned potential and then loosely by DFT, which in a few left the potential's cell as it was.", "The states at the Fermi level are averaged over about 0.1 eV.", "Our list of phases has no other structure of this formula, so none was compared."], "caution": "Some of these results are doubtful; see the notes after them.", "structure": {"cell": {"a": 5.362, "c": 4.918}, "sites": [["Sr", "2e", 0, 0.5, 0.5], ["La", "1a", 0, 0, 0], ["In", "1c", 0.5, 0.5, 0], ["N", "1b", 0, 0, 0.5]], "relaxed_in": "r²SCAN+rVV10", "before_relaxation": {"source": "a calculated one from the Alexandria database", "space_group": "P4/mmm", "cell": {"a": 5.417, "c": 4.943}, "sites": [["Sr", "2e", 0, 0.5, 0.5], ["La", "1a", 0, 0, 0], ["In", "1c", 0.5, 0.5, 0], ["N", "1b", 0, 0, 0.5]]}}, "values": {"formation_energy_eV_per_atom": -0.835, "energy_above_hull_meV_per_atom": 59, "cohesive_energy_eV_per_atom": 3.95, "band_gap_eV": 0.0, "states_at_fermi_level_per_eV_per_atom": 0.34, "unenhanced_sommerfeld_coefficient_mJ_per_K2_per_mol_of_atoms": 0.81, "density_g_per_cm3": 5.2, "volume_Å3_per_atom": 28.28, "magnetic_order": "antiferromagnetic", "kind_of_order_is_decided_in_this_method": true, "net_moment_μB_per_formula_unit": 0.0, "dimensions_of_bonding": 3, "is_polar": false, "nearest_neighbours_Å": {"La–N": 2.46, "Sr–N": 2.68, "Sr–In": 3.64}, "neighbours": {"Sr": "2 N at 2.68 Å (180° apart), 4 La at 3.64 Å and 4 In at 3.64 Å", "La": "2 N at 2.46 Å (180° apart), 8 Sr at 3.64 Å and 4 In at 3.79 Å", "In": "8 Sr at 3.64 Å and 4 La at 3.79 Å [cuboctahedron]", "N": "2 La at 2.46 Å and 4 Sr at 2.68 Å [NLa₂Sr₄ octahedron]"}, "shortest_distances_of_other_pairs_Å": {"Sr–Sr": 3.79}, "lowest_mixture_of_other_formulas": [{"formula": "LaN", "space_group": "I4mm", "share_of_atoms": 0.4, "formation_energy_eV_per_atom": -1.593, "structure_is_from": "our own calculations"}, {"formula": "Sr28In11", "space_group": "Imm2", "share_of_atoms": 0.339, "formation_energy_eV_per_atom": -0.388, "structure_is_from": "the Materials Project"}, {"formula": "Sr3In2", "space_group": "C2/c", "share_of_atoms": 0.261, "formation_energy_eV_per_atom": -0.484, "structure_is_by_analogy": true}], "energy_above_that_mixture_meV_per_atom": 59}, "notes_on_the_results": {"notes": ["The formation energy is relative to fcc Sr (ferromagnetic in r²SCAN+rVV10, unlike the real metal; the moments lower that metal by about 8 meV per Sr atom), double hcp La, fcc In and N₂ molecules.", "The LaN in the mixture lies 10 meV per atom below a measured form, which is in space group Fm-3m (COD 1537959).", "Only some starts reach its moments, and DFT often gives such a metal moments that the real one lacks, so this one's may not be real."], "on_the_method": {"known_error": "On compounds with a large volume per atom in our tests, it missed measured formation enthalpies by 0.06 eV per atom and volumes by 1.7% on average. Its competing phases and elements may have used any of our builds. Put on one zero, their energies agreed within 0.13 meV per atom in nine of ten, but about one magnetic run in fifty ended in another state."}}, "run_times": {"relaxation_and_ground_state": ["The learned potential PET-MAD, first guess at the structure, which DFT may not use (5 atoms): 11 s on 4 vCPUs (AMD EPYC).", "r²SCAN+rVV10 single point, 9 runs: from 7 s (5 atoms, 250 k-points, light settings) to 23 s (10 atoms, 5×5×5 k-mesh, spin-polarised, light settings) on 4 vCPUs (AMD EPYC), summing to 1.9 min.", "r²SCAN+rVV10 single point, 3 runs (10 atoms, spin-polarised): from 9 s (128 k-points, light settings) to 13 s (300 k-points) on 16 vCPUs (AMD EPYC), summing to 31 s.", "r²SCAN+rVV10 relaxation (5 atoms, 250 k-points, 5 steps): 18 s on 4 vCPUs (AMD EPYC).", "r²SCAN+rVV10 relaxation (10 atoms, 300 k-points, spin-polarised, 4 steps): 13 s on 16 vCPUs (AMD EPYC).", "r²SCAN+rVV10 single point with band energies (10 atoms, 300 k-points, bands at 97 k-points, spin-polarised): 17 s on 16 vCPUs (AMD EPYC).", "Together these used 26 vCPU-minutes."]}}